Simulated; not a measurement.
{"formula": "Sr6ScAl(BO3)6", "space_group": "R-3", "property": "point defect", "of": {"defect": "Mg on Sc's site"}, "method": {"name": "HSE06 supercell at one k-point, with the atoms held where r²SCAN left them after a search in PBEsol, and corrected for its size", "program": "VASP 6.6.1, with our DFT code for the band gap and the permittivities, and pydefect 0.10.1 for the correction", "known_error": "Only two deep acceptors' levels were checked, which were 0.06 and 0.13 eV deeper than measured; it binds localised holes less deeply than our study in r²SCAN, by up to 2 eV in the widest gaps."}, "notes": ["Charges from +3 to −1 were calculated, in a supercell of 128 atoms whose images lie 12.0 Å apart. There, at one mean-value k-point, away from Γ, VASP relaxed 17 defect structures with PBEsol, and then, with r²SCAN, the best at each charge that the defect held. A relaxation stops, often at its first step in the second functional, once it is predicted to gain under 4 meV more in the first or 8 meV in the second, and that gain is counted. One that runs out of steps may have up to 50 meV left. The size correction (after Kumagai and Oba) uses a static permittivity of 9.9 to 10.5 by axis.", "The remaining notes are on the crystal's structure and ground state.", "The gap in r²SCAN is typically 20 to 30% too narrow, by our tests."], "caution": "Some of these results are doubtful; see the notes after them.", "structure": {"cell": {"a": 12.04, "c": 9.002}, "sites": [["Sr", "18f", 0.0401, 0.4727, 0.305], ["Sc", "3a", 0, 0, 0], ["Al", "3b", 0, 0, 0.5], ["B", "18f", 0.056, 0.1864, 0.2388], ["O", "18f", 0.0108, 0.2643, 0.1914], ["O", "18f", 0.0279, 0.8754, 0.1428], ["O", "18f", 0.0439, 0.1501, 0.3862]], "relaxed_in": "r²SCAN", "starting_structure": "a calculated one from the Materials Cloud three-dimensional crystals database, as copied in the data set Massive Atomic Diversity"}, "values": {"stable_charges": null, "transition_levels": null}, "ground_state": {"method": "r²SCAN", "program": "our DFT code", "energy_above_hull_meV_per_atom": 0, "magnetic_order": "none"}, "notes_on_the_results": {"notes": ["VASP then ran HSE06 on four of the defect's structures and on the perfect cell, with the atoms held. Those are the states that were stable in r²SCAN or might become so, and the hybrid hasn't tested any other charge. The valence-band top is the perfect cell's highest level, moved by r²SCAN's step from its k-point to the true top, and the gap of 6.9 eV is HSE06's by our DFT code.", "Its levels in HSE06 aren't settled, since not every run finished soundly.", "Counting from the valence-band top, the study from r²SCAN's energies, in the same gap, has (0/−1) at 1.54 eV. That study's energy at a charge of 0 isn't plain r²SCAN's, whose self-interaction tends to spread a carrier. The trapped hole's energy is taken from its orbital, as calculated in the same structure without that carrier.", "These further numbers aren't settled. By HSE06's own states, at +1, 0 and −1, (+1/0) lies 0.69 eV above the valence-band top, and (0/−1) lies 0.78 eV above the valence-band top."]}, "run_times": {"this_property": ["Our DFT code, r²SCAN single point (32 atoms, 3×3×3 k-mesh): 7 s on 4 vCPUs (Intel Xeon 6975P-C).", "Our DFT code, HSE06 single point with band energies (32 atoms, 3×3×3 k-mesh, bands at 4 k-points): 2.0 min on 16 vCPUs (AMD EPYC).", "Our DFT code, r²SCAN single point with band energies (32 atoms, 4×4×4 k-mesh, bands at 4 k-points): 4 s on 16 vCPUs (AMD EPYC).", "Our DFT code, r²SCAN DFPT Γ-point phonons, permittivity and Born charges with their ground state (32 atoms, 3×3×3 k-mesh, further k-points of its own for the field's response): 55 s on 16 vCPUs (AMD EPYC).", "pydefect, finite-size charge corrections, 25 runs: 2 to 4 s each on 4 vCPUs, summing to 70 s.", "Its runs, timed or not, include those on the perfect crystal, and the semilocal search for the defect's structures."]}}